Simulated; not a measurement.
{"formula": "La2CuPtO6", "space_group": "P2_1/m", "property": "orbital make-up of the electronic states", "method": {"name": "r²SCAN+U (U = 3 eV on Cu), with Löwdin's projections of the states", "program": "our DFT code", "known_error": "In our tests on eleven compounds of Cr to Ni, VASP's U, which acts on other orbitals than our DFT code's, gave the d states 1 to 9 points more of the valence edge, in one made the lowest empty state another band's, and moved the d states' centre up by up to 0.4 eV and the anion's p down by up to 0.6 in the five where those were compared, while another choice of orbitals often changes a share by 10 to 60% of itself."}, "notes": ["Our DFT code projects the states on free atoms' orbitals, made orthogonal by Löwdin's method, and our own script averages over energy, so counts and shares are approximate.", "A shell's centre is the mean energy of the middle 80% of its filled states, over all its element's atoms, and its marks are the means around their 10% and 90% points. Its count includes its share of the bonds, so a formally empty shell has one too.", "What a shell has below the lowest energy that is counted, as in the 2s bands of N, O and F, is left out, so its count can be short.", "Energies are from the valence-band top, and states are counted down to −12 eV. A shell may have gaps between its marks, so its centre is a mean and needn't be a level. Weight in a distant band can pull a mark far out, and the centre too.", "The U lowers the filled states of the shell that it acts on and raises the empty ones, so these figures depend on its size.", "The shares of the highest filled and the lowest empty state are means over any states that are degenerate with them. Those within 0.3 eV can differ, since a flatter band nearby can outweigh that state.", "The rest of the states lies in shells that aren't named, such as most elements' outer s, or in no orbital, as between the atoms. Most metals' empty p shells aren't projected on, so their neighbours' counts and shares take in part of that weight.", "The d shell of La is wide enough to take in part of the neighbours' states, so its weight in the filled states can be too high.", "The f shell of La is empty in the free atom, so its count is mixed in from other states, and its weight in the filled states depends much on the projection.", "These states are calculated without spin–orbit coupling, which would split Pt 5d.", "The remaining notes are on the crystal's structure and ground state.", "In our tests on ten oxides and oxychlorides of divalent Cu, the gap in r²SCAN with a U missed measured ones by 0.4 eV on average, and was from 1.0 too narrow to 0.4 too wide.", "r²SCAN+U can choose the wrong magnetic order, or give one to a crystal that really has none.", "Where Cu is beyond divalent, the gap and the moments can be false: r²SCAN with a U gave both to LaCuO₃, whose films are paramagnetic metals (Wang et al., arXiv:2504.07369, 2025)."], "caution": "The crystal's structure or ground state is in some doubt; see the notes after the results.", "values": {"filled_shells": {"La 5d": {"electrons_per_atom": 1.1, "centre_eV": -3.37, "lower_mark_eV": -5.8, "upper_mark_eV": -1.2}, "La 4f": {"electrons_per_atom": 0.2, "centre_eV": -2.36, "lower_mark_eV": -5.0, "upper_mark_eV": -0.8}, "Cu 3d": {"electrons_per_atom": 9.2, "centre_eV": -3.63, "lower_mark_eV": -5.5, "upper_mark_eV": -1.4}, "Pt 5d": {"electrons_per_atom": 7.6, "centre_eV": -3.76, "lower_mark_eV": -6.5, "upper_mark_eV": -0.5}, "O 2p": {"electrons_per_atom": 4.9, "centre_eV": -3.05, "lower_mark_eV": -5.9, "upper_mark_eV": -0.9}}, "shares_within_0.3_eV_of_the_valence_band_top_percent": {"O 2p": 54, "Pt 5d": 33, "Cu 3d": 7, "La 5d": 2, "La 4f": 1, "the rest": 4}, "shares_within_0.3_eV_of_the_conduction_band_bottom_percent": {"Pt 5d": 50, "O 2p": 34, "Cu 3d": 3, "La 5d": 2, "La 4f": 1, "the rest": 11}, "shares_of_the_highest_filled_state_percent": {"O 2p": 49, "Pt 5d": 44, "La 5d": 2, "Cu 3d": 1, "La 4f": 1, "the rest": 3}, "shares_of_the_lowest_empty_state_percent": {"Pt 5d": 53, "O 2p": 34, "La 5d": 2, "La 4f": 1, "the rest": 10}}, "structure": {"cell": {"a": 7.666, "b": 7.654, "c": 8.592, "beta": 90.86}, "sites": [["La", "2e", 0.215, 0.25, 0.2472], ["La", "2e", 0.2299, 0.25, 0.8007], ["La", "2e", 0.723, 0.25, 0.7862], ["La", "2e", 0.725, 0.25, 0.2319], ["Cu", "2a", 0, 0, 0], ["Cu", "2b", 0.5, 0, 0], ["Pt", "2c", 0, 0, 0.5], ["Pt", "2d", 0.5, 0, 0.5], ["O", "2e", 0.0788, 0.25, 0.54], ["O", "2e", 0.4796, 0.25, 0.4199], ["O", "2e", 0.5372, 0.25, 0.0115], ["O", "2e", 0.9609, 0.25, 0.9769], ["O", "4f", 0.044, 0.5416, 0.73], ["O", "4f", 0.2485, 0.5383, 0.4255], ["O", "4f", 0.2503, 0.0388, 0.0339], ["O", "4f", 0.4515, 0.0442, 0.7283]], "relaxed_in": "r²SCAN+U (U = 3 eV on Cu)", "starting_structure": "a guess, made by putting other elements into another crystal's structure, and relaxing or resizing it with learned potentials"}, "ground_state": {"method": "r²SCAN+U", "program": "our DFT code", "energy_above_hull_meV_per_atom": 0, "magnetic_order": "antiferromagnetic"}, "notes_on_the_results": {"notes": ["The remaining notes are on the crystal's structure and ground state.", "The electrons with a U may settle in several states, and this is the lowest that a search found in this cell."]}, "run_times": {"this_property": ["Our DFT code, r²SCAN+U single point with density of states (40 atoms, 48 k-points, 448-point k-mesh for the density of states, spin-polarised): 8.0 min on 16 vCPUs (AMD EPYC)."]}}